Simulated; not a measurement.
{"formula": "ZrPt2", "space_group": "Pnma", "property": "relaxed structure and formation energy", "method": {"name": "r²SCAN", "program": "our DFT code", "known_error": "On alloys and other crystals with few anions or none in our tests, it missed measured formation enthalpies by 0.05 eV per atom and volumes by 1.5% on average. Its competing phases and elements may have used any of our builds. Put on one zero, their energies agreed within 0.13 meV per atom in nine of ten, but about one magnetic run in fifty ended in another state."}, "notes": ["A learned potential took the relaxation's first steps, and DFT finished it. No distortion of lower symmetry was looked for, except any that an order of spins or orbitals brings, so the crystal may be unstable against one.", "The values with spin–orbit coupling rest on a further run, with no atom moved. All the others leave it out. In our tests on six compounds, our DFT code and VASP differed by 0.01 eV per atom on average in the coupling's effect on the formation energy.", "The hull is built from a list of measured and predicted phases of these elements, in the same method. Most of those were relaxed by a learned potential and then loosely by DFT, which in a few left the potential's cell as it was.", "In our tests the cohesive energies of 22 transition metals missed by 0.4 eV per atom on average, and a compound carries its elements' errors in proportion.", "The states at the Fermi level are averaged over about 0.1 eV.", "A label such as Pt1 counts that element's sites, in the structure's order.", "The formation energy is relative to ω-Zr (lower in r²SCAN than its usual form) and fcc Pt."], "values": {"formation_energy_eV_per_atom": -1.094, "energy_above_hull_meV_per_atom": 60, "cohesive_energy_eV_per_atom": 6.78, "band_gap_eV": 0.0, "states_at_fermi_level_per_eV_per_atom": 0.3, "unenhanced_sommerfeld_coefficient_mJ_per_K2_per_mol_of_atoms": 0.7, "density_g_per_cm3": 15.55, "volume_Å3_per_atom": 17.14, "magnetic_order": "none", "formation_energy_with_spin_orbit_eV_per_atom": -1.068, "band_gap_with_spin_orbit_eV": 0.0, "states_at_fermi_level_with_spin_orbit_per_eV_per_atom": 0.24, "dimensions_of_bonding": 3, "is_polar": false, "nearest_neighbours_Å": {"Zr–Pt": 2.79}, "neighbours": {"Zr": "10 Pt at 2.79 to 2.96 Å and 2 Zr at 3.31 Å", "Pt1": "5 Zr (2 at 2.79, 2 at 2.85 and 1 at 2.96 Å) and 7 Pt at 2.83 to 3.08 Å [cuboctahedron]", "Pt2": "5 Zr at 2.80 to 2.94 Å and 7 Pt at 2.83 to 3.08 Å [cuboctahedron]"}, "lowest_mixture_of_other_formulas": [{"formula": "Zr7Pt10", "space_group": "Cmce", "share_of_atoms": 0.515, "formation_energy_eV_per_atom": -1.187, "structure_is_from": "the Materials Project"}, {"formula": "ZrPt3", "space_group": "P6_3/mmc", "share_of_atoms": 0.485, "formation_energy_eV_per_atom": -1.119, "structure_is_from": "the Materials Project"}], "energy_above_that_mixture_meV_per_atom": 60}, "structure": {"cell": {"a": 5.725, "b": 4.141, "c": 8.674}, "sites": [["Zr", "4c", 0.1587, 0.25, 0.1058], ["Pt", "4c", 0.121, 0.25, 0.7656], ["Pt", "4c", 0.148, 0.25, 0.4281]], "relaxed_in": "r²SCAN", "before_relaxation": {"source": "a calculated one from the Alexandria database", "space_group": "Pnma", "cell": {"a": 5.749, "b": 4.183, "c": 8.729}, "sites": [["Zr", "4c", 0.1579, 0.25, 0.1052], ["Pt", "4c", 0.1219, 0.25, 0.7651], ["Pt", "4c", 0.1483, 0.25, 0.428]]}}, "notes_on_the_results": {"notes": ["Another structure of this formula, one built by analogy in space group I4/mmm, lies 14 meV per atom above the crystal.", "No lower state came from starting with parallel spins.", "Its electrons could fill whole bands, but these overlap the next by at least 0.73 eV."]}, "run_times": {"relaxation_and_ground_state": ["The learned potential PET-MAD, first guess at the structure, which DFT may not use (12 atoms): 10 s on 4 vCPUs (AMD EPYC).", "Our DFT code, r²SCAN single point, 5 runs (12 atoms): from 18 s (168 k-points, light settings) to 48 s (432 k-points) on 4 vCPUs (Intel Xeon), summing to 2.8 min.", "Our DFT code, r²SCAN relaxation (12 atoms, 180 k-points, 7 steps): 9 s on 16 vCPUs (Intel Xeon).", "Our DFT code, r²SCAN single point with band energies (12 atoms, 210 k-points, bands at 209 k-points): 8 s on 16 vCPUs (AMD EPYC).", "Our DFT code, r²SCAN single point with density of states (12 atoms, 108 k-points, 864-point k-mesh for the density of states): 21 s on 16 vCPUs (Intel Xeon).", "Our DFT code, r²SCAN+SOC single point with density of states (12 atoms, 108 k-points, 864-point k-mesh for the density of states): 55 s on 16 vCPUs (Intel Xeon).", "Together these used 36 vCPU-minutes."]}}